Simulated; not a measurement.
{"material": "amorphous P₀.₉Ta₀.₁O₂.₅ on GaN", "family": "amorphous insulators on GaN and silicon carbide", "design": {"channel": "GaN", "host": "P", "guest": "Ta", "share": 0.1, "nitrogen": 0}, "what": "one cell of amorphous P₀.₉Ta₀.₁O₂.₅", "formula": "Ta3O75P27", "method": "Quenched from the melt with the learned potential PET-MAD, which also gave the vibrations, and relaxed with its cell in r²SCAN (our DFT code). The gap with vibrations is from one snapshot, so its difference from the gap at rest is noisy. A gap is at Γ. It passes over one filled level for every 20 anions, and up to as many empty ones that are spread over fewer than ten atoms. The optical permittivity is from r²SCAN in VASP.", "check_against_measurements": {"summary": "Barriers for holes were compared with 18 photoemission values from three groups, mostly of simple oxides on GaN. A change of insulator within one group's values was 0.63 eV off, against 1.03 eV for predicting no change, but among the metal oxides alone it was hardly better than predicting no change. Barriers for electrons failed the same check (1.6 eV off, no better than no change), and oxynitrides, the interface's own dipole and the other properties are unchecked.", "properties": {"barrier for holes": {"bar": "missed, with an error in a change of 0.63 eV, where 0.5 was allowed and predicting no change gives 1.03", "least_change_taken_as_resolved": "0.65 eV"}}, "failed": {"barrier for electrons": "an error in a change of 1.63 eV, against a bar of 0.50 and 1.60 for predicting no change"}}, "known_limit": "Against 12 measured cases on GaN and SiC, ten of this method's conduction edges were within about 0.8 eV, as often high as low. MgO's was about 3 eV too low, and that of an oxide of Al and Ti 1.5 eV too high. So a change in the barrier for electrons between insulators was no better than predicting none.", "caveats": ["By our own rule, a cell is partly crystallised if its cations' strongest Bragg peak is over half a perfect crystal's. Glassy ones have 0.15 to 0.4 of it, and some lie between.", "The hybrid's gaps of these glasses can miss those of real films by about 2 eV either way. Silica's is 9.9 eV against a measured 8.9 (Afanas'ev and Stesmans, 2000), and MgO's barriers on GaN are 2.3 eV for holes and 0.1 for electrons, against a measured 1.2 and 2.8 (Supardan and colleagues, 2019)."], "quench_ps": 14.4, "partly_crystallised": false, "density_g_cm3": 2.155, "optical_permittivity_zz": 2.049, "gap_ev": {"r2scan": 4.057, "hse06": 5.323, "dielectric_dependent_pbe0": 8.579, "dielectric_dependent_pbe0_with_vibrations": 8.601}, "cations": {"P": {"anions_around": 4.0, "median_bond_angstrom": 1.567}, "Ta": {"anions_around": 6.333, "median_bond_angstrom": 2.013}}, "largest_force_left_ev_angstrom": 0.235, "structure_from_learned_potential": {"lattice_angstrom": [[12.638, 0.0, 0.0], [0.0, 12.638, 0.0], [0.0, 0.0, 12.638]], "sites_fractional": [["P", 0.6304, 0.9796, 0.2011], ["O", 0.7607, 0.7482, 0.6049], ["O", 0.5396, 0.667, 0.3774], ["P", 0.4029, 0.2564, 0.1729], ["O", 0.4623, 0.6613, 0.1086], ["O", 0.3136, 0.2152, 0.7197], ["O", 0.3125, 0.9094, 0.574], ["O", 0.1769, 0.0828, 0.6734], ["O", 0.6203, 0.0963, 0.2448], ["O", 0.0836, 0.0974, 0.0234], ["O", 0.9739, 0.7581, 0.9504], ["O", 0.3578, 0.1469, 0.1715], ["O", 0.3481, 0.3664, 0.4606], ["O", 0.2305, 0.455, 0.0225], ["Ta", 0.24, 0.9395, 0.6844], ["P", 0.4236, 0.7094, 0.3975], ["O", 0.6035, 0.9993, 0.711], ["O", 0.5839, 0.8153, 0.5347], ["P", 0.5035, 0.126, 0.4952], ["P", 0.3423, 0.2618, 0.3923], ["O", 0.1675, 0.1554, 0.8529], ["P", 0.8714, 0.0104, 0.4594], ["P", 0.1874, 0.1909, 0.7302], ["O", 0.6817, 0.5207, 0.3784], ["O", 0.7108, 0.1789, 0.7375], ["O", 0.6564, 0.1597, 0.0666], ["O", 0.248, 0.1996, 0.4076], ["P", 0.5116, 0.6825, 0.7841], ["O", 0.4593, 0.7958, 0.8063], ["O", 0.9306, 0.8251, 0.14], ["O", 0.0574, 0.9615, 0.2274], ["O", 0.9162, 0.2013, 0.9721], ["P", 0.3689, 0.8327, 0.8842], ["P", 0.6417, 0.2068, 0.1803], ["O", 0.1973, 0.255, 0.0281], ["O", 0.83, 0.1142, 0.4804], ["O", 0.2606, 0.6745, 0.118], ["O", 0.0647, 0.6825, 0.1157], ["O", 0.5065, 0.1733, 0.7507], ["Ta", 0.3871, 0.0015, 0.0912], ["P", 0.6384, 0.7343, 0.5947], ["O", 0.7235, 0.2703, 0.2266], ["P", 0.1849, 0.1471, 0.9742], ["P", 0.954, 0.1162, 0.038], ["P", 0.9854, 0.9132, 0.6228], ["O", 0.7991, 0.9122, 0.5001], ["O", 0.6174, 0.0853, 0.8904], ["P", 0.5701, 0.1669, 0.9691], ["O", 0.6098, 0.7178, 0.7149], ["O", 0.4528, 0.2024, 0.4081], ["Ta", 0.904, 0.971, 0.188], ["P", 0.2799, 0.3566, 0.9904], ["P", 0.371, 0.7261, 0.0856], ["P", 0.0097, 0.7791, 0.0563], ["O", 0.4349, 0.628, 0.6999], ["O", 0.3709, 0.8419, 0.1233], ["O", 0.4855, 0.0087, 0.4474], ["O", 0.916, 0.9982, 0.0308], ["O", 0.477, 0.3735, 0.6179], ["O", 0.5263, 0.2599, 0.1853], ["O", 0.408, 0.9257, 0.9474], ["O", 0.4958, 0.4942, 0.4545], ["O", 0.1252, 0.2803, 0.6973], ["O", 0.3422, 0.6648, 0.3314], ["O", 0.8356, 0.73, 0.4169], ["O", 0.7437, 0.9529, 0.178], ["O", 0.1712, 0.8013, 0.2377], ["O", 0.2393, 0.9792, 0.1623], ["P", 0.8367, 0.7927, 0.5126], ["O", 0.2732, 0.8535, 0.8149], ["O", 0.1097, 0.8643, 0.0616], ["O", 0.9829, 0.9793, 0.5124], ["O", 0.3633, 0.3114, 0.2784], ["O", 0.5522, 0.9549, 0.1159], ["O", 0.3635, 0.0282, 0.7471], ["O", 0.4146, 0.9881, 0.263], ["O", 0.9371, 0.1209, 0.1633], ["O", 0.6212, 0.6155, 0.5504], ["O", 0.4083, 0.6973, 0.5209], ["O", 0.8854, 0.9816, 0.3389], ["O", 0.5345, 0.6185, 0.875], ["O", 0.1502, 0.6001, 0.2757], ["O", 0.9427, 0.8003, 0.5772], ["P", 0.6292, 0.1014, 0.7599], ["P", 0.4786, 0.9392, 0.3479], ["O", 0.1026, 0.8864, 0.6408], ["O", 0.6109, 0.1517, 0.5204], ["O", 0.3387, 0.5193, 0.5724], ["O", 0.3741, 0.3313, 0.0856], ["P", 0.1628, 0.6786, 0.1946], ["O", 0.3433, 0.7378, 0.9581], ["P", 0.4044, 0.1328, 0.7068], ["P", 0.5966, 0.5691, 0.4356], ["O", 0.595, 0.9171, 0.3071], ["P", 0.1481, 0.9059, 0.1733], ["O", 0.3255, 0.3214, 0.8906], ["O", 0.4328, 0.8336, 0.3864], ["O", 0.4131, 0.1245, 0.5807], ["O", 0.2747, 0.0702, 0.9916], ["P", 0.4232, 0.4323, 0.5361], ["O", 0.2482, 0.6862, 0.6446], ["O", 0.5501, 0.276, 0.9418], ["O", 0.9241, 0.9592, 0.7079], ["P", 0.3462, 0.6375, 0.6122], ["O", 0.4735, 0.1069, 0.0191]]}, "structure_after_r2scan": {"lattice_angstrom": [[13.362, 0.035, 0.541], [0.035, 11.842, 0.264], [0.541, 0.264, 12.59]], "sites_fractional": [["P", 0.6867, 0.0141, 0.1941], ["O", 0.7315, 0.7597, 0.6356], ["O", 0.5676, 0.6678, 0.3926], ["P", 0.4163, 0.286, 0.1276], ["O", 0.4335, 0.6375, 0.0847], ["O", 0.3285, 0.1486, 0.7351], ["O", 0.2287, 0.9328, 0.5216], ["O", 0.1724, 0.0419, 0.7188], ["O", 0.6361, 0.1374, 0.1995], ["O", 0.1065, 0.1206, 0.0357], ["O", 0.9909, 0.7345, 0.0511], ["O", 0.383, 0.1666, 0.1244], ["O", 0.3528, 0.3994, 0.4166], ["O", 0.2363, 0.501, 0.0241], ["Ta", 0.2098, 0.8954, 0.6548], ["P", 0.4559, 0.6998, 0.3733], ["O", 0.5566, 0.9027, 0.8208], ["O", 0.5617, 0.8131, 0.5626], ["P", 0.4896, 0.1226, 0.4569], ["P", 0.3503, 0.2838, 0.3567], ["O", 0.1726, 0.1914, 0.8521], ["P", 0.8731, 0.0319, 0.5096], ["P", 0.2074, 0.1641, 0.73], ["O", 0.6739, 0.4838, 0.4068], ["O", 0.6809, 0.9975, 0.6711], ["O", 0.6467, 0.1848, 0.0057], ["O", 0.2626, 0.2138, 0.3761], ["P", 0.4702, 0.6514, 0.7803], ["O", 0.4094, 0.7599, 0.8108], ["O", 0.9508, 0.8553, 0.218], ["O", 0.084, 0.0054, 0.2636], ["O", 0.9482, 0.2243, 0.9814], ["P", 0.3203, 0.8127, 0.8838], ["P", 0.6431, 0.2436, 0.1149], ["O", 0.212, 0.2895, 0.02], ["O", 0.8287, 0.138, 0.5393], ["O", 0.2543, 0.6786, 0.1681], ["O", 0.0745, 0.6995, 0.2273], ["O", 0.5034, 0.0789, 0.7131], ["Ta", 0.3781, 0.0009, 0.0615], ["P", 0.6203, 0.7305, 0.6193], ["O", 0.7216, 0.3223, 0.1287], ["P", 0.1974, 0.1764, 0.9699], ["P", 0.9837, 0.144, 0.0591], ["P", 0.959, 0.884, 0.6653], ["O", 0.8005, 0.9226, 0.515], ["O", 0.6323, 0.0957, 0.8411], ["P", 0.5627, 0.1473, 0.9304], ["O", 0.579, 0.6924, 0.7367], ["O", 0.4546, 0.2256, 0.3838], ["Ta", 0.9343, 0.0185, 0.2397], ["P", 0.283, 0.4043, 0.9725], ["P", 0.3491, 0.7139, 0.0889], ["P", 0.0237, 0.785, 0.1437], ["O", 0.4255, 0.6278, 0.6662], ["O", 0.3701, 0.839, 0.1136], ["O", 0.4543, 0.0139, 0.3953], ["O", 0.9476, 0.0195, 0.0762], ["O", 0.4035, 0.3469, 0.6055], ["O", 0.5326, 0.2962, 0.1335], ["O", 0.3625, 0.9179, 0.9279], ["O", 0.4929, 0.5024, 0.4891], ["O", 0.1796, 0.2528, 0.6561], ["O", 0.4037, 0.625, 0.3101], ["O", 0.8074, 0.7225, 0.4488], ["O", 0.7868, 0.0231, 0.2434], ["O", 0.1998, 0.8371, 0.2855], ["O", 0.2535, 0.0057, 0.1665], ["P", 0.8155, 0.7926, 0.539], ["O", 0.2335, 0.8301, 0.8197], ["O", 0.1204, 0.8717, 0.1159], ["O", 0.9631, 0.985, 0.5752], ["O", 0.3768, 0.3339, 0.2397], ["O", 0.6813, 0.9569, 0.0958], ["O", 0.3578, 0.9505, 0.675], ["O", 0.4589, 0.9895, 0.1987], ["O", 0.9707, 0.17, 0.183], ["O", 0.6278, 0.6078, 0.567], ["O", 0.3997, 0.7213, 0.488], ["O", 0.9198, 0.0279, 0.3912], ["O", 0.4677, 0.5564, 0.8549], ["O", 0.1934, 0.6369, 0.3666], ["O", 0.9143, 0.7832, 0.598], ["P", 0.6042, 0.9984, 0.7594], ["P", 0.4991, 0.9481, 0.2986], ["O", 0.0697, 0.8487, 0.6674], ["O", 0.5946, 0.1243, 0.4731], ["O", 0.3163, 0.5373, 0.5512], ["O", 0.3832, 0.371, 0.0459], ["P", 0.1826, 0.7031, 0.2696], ["O", 0.2936, 0.7267, 0.9791], ["P", 0.4018, 0.0667, 0.6735], ["P", 0.6017, 0.5569, 0.4593], ["O", 0.615, 0.9534, 0.2938], ["P", 0.1651, 0.9361, 0.2087], ["O", 0.3108, 0.3836, 0.861], ["O", 0.4669, 0.8248, 0.3274], ["O", 0.4072, 0.1171, 0.5532], ["O", 0.2857, 0.0964, 0.9747], ["P", 0.3938, 0.4343, 0.5242], ["O", 0.261, 0.7254, 0.6317], ["O", 0.4949, 0.2389, 0.9052], ["O", 0.9005, 0.9057, 0.7638], ["P", 0.3453, 0.6565, 0.5871], ["O", 0.5044, 0.046, 0.9943]]}, "run_times": ["r²SCAN and HSE06 on the channel's crystal in our DFT code (4 atoms): 11 s on 16 vCPUs (Intel Xeon).", "melt, quench and vibrations of the glass with PET-MAD, 6 runs (105 atoms): 2,203 to 3,036 s each on 4 vCPUs (AMD EPYC).", "r²SCAN relaxation of the glass in our DFT code, 6 runs (105 atoms): 554 to 1,867 s each on 16 vCPUs (AMD EPYC, Intel Xeon).", "levels of the glass in our DFT code, once with HSE06 and twice with dielectric-dependent PBE0, 6 runs (105 atoms): 266 to 428 s each on 16 vCPUs (AMD EPYC).", "melt and quench of the insulator on the channel with PET-MAD, 10 runs (289 atoms): 848 to 1,522 s each on 16 vCPUs (AMD EPYC, Intel Xeon).", "r²SCAN relaxation of the stack in our DFT code, 10 runs (379 atoms): 625 to 2,402 s each on 16 vCPUs (AMD EPYC, Intel Xeon)."]}